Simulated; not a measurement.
{"formula": "AuHf4N3", "space_group": "P6_3/mmc", "property": "plasma frequency and Fermi velocity", "method": {"name": "r²SCAN", "program": "The DFT code and BoltzTraP2 26.3.1", "known_error": "In our tests on 28 metals, its plasma frequencies missed the measured ones by 13% in the median and were mostly too high, most of all in the magnets Fe and FeSn, at 1.7 and 2.6 times the measured."}, "notes": ["BoltzTraP2 interpolated the bands from 616 irreducible k-points. The sums over the Fermi surface are at 300 K, without spin–orbit coupling. The plasma frequency is Drude's, unscreened. All electrons are taken to have one mean free path λ, which isn't calculated. Correlations that make electrons heavier are left out."], "structure": {"cell": {"a": 3.223, "c": 24.354}, "sites": [["Au", "2c", "1/3", "2/3", 0.25], ["Hf", "4e", 0, 0, 0.1584], ["Hf", "4f", "1/3", "2/3", 0.0549], ["N", "2a", 0, 0, 0], ["N", "4f", "1/3", "2/3", 0.6064]], "relaxed_in": "r²SCAN", "starting_structure": "a calculated one from the Open Quantum Materials Database"}, "values": {"plasma_frequency_eV": 4.02, "rms_fermi_velocity_1e5_m_per_s": 5.4, "resistivity_times_mean_free_path_1e-16_ohm_m2": 17.8, "lowest_plasma_frequency_eV": 2.74, "highest_plasma_frequency_eV": 4.52, "resistivity_times_mean_free_path_along_best_axis_1e-16_ohm_m2": 14.2, "resistivity_times_mean_free_path_along_worst_axis_1e-16_ohm_m2": 36.2}, "ground_state": {"method": "r²SCAN", "program": "dft", "energy_above_hull_meV_per_atom": 67, "magnetic_order": "none"}, "notes_on_the_results": {"notes": ["The plasma frequency is 4.52 eV in the ab plane and 2.74 along c, with a root mean square of 4.02. On their own k-mesh, these sums have 0.29 states per eV and atom at the Fermi level.", "The resistivity times λ is 14.2 × 10⁻¹⁶ Ω m² in the ab plane and 36.2 along c, with a harmonic mean of 17.8."]}, "run_times": {"this_property": ["r²SCAN single point with band energies, 7 runs (16 atoms, 288 k-points): from 8 s (bands at 88 k-points) to 88 s (bands at 616 k-points) on 16 vCPUs, summing to 3.6 min.", "BoltzTraP2, band interpolation and Boltzmann transport, 4 runs (16 atoms): from 5 s (7 bands, 88 irreducible k-points) to 8 s (7 bands, 616 irreducible k-points) on 4 vCPUs (Intel Xeon), summing to 25 s.", "Together these used 60 vCPU-minutes."]}}